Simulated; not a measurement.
{"title": "On YF₃(010), one Y atom takes 3 NMe₂ in exchange for the surface's halide", "sort": "ligand exchange", "process": "A model of a step in thermal atomic layer etching. Materials and reagents are varied systematically, so this pair needn't be a known or workable etch.", "surface": "YF₃(010). The reacting atom is one of the top Y atoms, chosen for its low coordination. It starts with 8 F as neighbours, of which no F is terminal.", "notation": "Each energy is that of its equation's right side less the left, so it's negative where energy is released. What isn't in square brackets is a gas. NMe₂ is dimethylamide.", "series": [{"series": "On fluorides and fluorinated surfaces, a metal atom takes 3 NMe₂ in exchange for the surface's halide", "what_changes": "the surface", "here": "YF₃(010)"}, {"series": "On YF₃(010), one Y atom takes 3 of an anionic ligand in exchange for the surface's halide", "what_changes": "the ligand", "here": "NMe₂"}, {"series": "On YF₃(010), one Y atom takes one NMe₂ after another", "what_changes": "their number", "here": 3}, {"series": "On fluorides and fluorinated surfaces, a metal atom takes as many NMe₂ as its valence", "what_changes": "the surface", "here": "YF₃(010)"}], "method": {"slab": "The slab was cut from the crystal, at r²SCAN+rVV10's lattice, as a stoichiometric and nonpolar one whose ending the learned potential PET-MAD chose. Both its sides were relaxed in r²SCAN+rVV10 before its lowest atoms were held. For this record DFT relaxed all but the 36 held atoms of the slab's 144 (Y₃₆F₁₀₈), in a periodic cell of 13.02 by 13.46 Å at 71° (1.66 nm²) that is 30 Å high.", "dft": "Plane-wave PAW DFT in our DFT code, with a cutoff of 570 eV (around which the plane waves fade out), the Γ point alone, Gaussian smearing of 0.02 eV and a dipole correction. Each gas is one molecule in a box, at the same cutoff. Structures were converged on r²SCAN+rVV10's own forces, to 0.03 eV/Å unless a doubt says otherwise, by our optimiser, in which a learned potential only chooses the next point. Each energy is then a single point with a search for lower electronic states, magnetic ones included. The values in HSE06-D3(BJ), rev-vdW-DF2, RPBE and ωB97M-V are such single points on r²SCAN+rVV10's structures, and not those methods' own minima or saddles. RPBE has no dispersion term, so can put a state that dispersion binds, as it does a large adsorbed molecule, far too high.", "search": "Each changed surface was searched with the potential PET-MAD-S 1.6, learned from r²SCAN without spin, with D3(BJ) added, in 432 to 480 relaxations from random starts, short hot dynamics, ligands placed anew and hops of anions. Only forms in which every ligand is whole and bonded to the reacting atom, and no other metal atom has moved by over 1.6 Å, were counted. Those counts include a deeper search, from new starts and with more moves of anions, for the surface with 2 NMe₂ on its Y atom and 2 F fewer, the surface with 3 NMe₂ on its Y atom and 3 F fewer and the surface without its Y atom and 3 F. The vacancy was also searched without the limit on moves, which gained 0.1 eV at most. Molecules' shapes and spins were searched with the learned potential OrbMol-v2. DFT relaxed the lowest one or few of each, and its own lowest is given. A lower form may exist.", "crystal": "The bulk crystal is YF₃ in the space group Pnma, relaxed in r²SCAN+rVV10, with a 4×3×5 mesh of k-points."}, "known_errors": ["This sort missed our check against the temperatures at which chlorosilanes and TiCl₄ begin to etch fluoride powders, which tests only an order. Over 17 cases, the energy of an atom's whole removal from one flat face in r²SCAN+rVV10 put 28 of 38 like pairs (74%) in the measured order, where the mark was 75% and chance gives 50%. Those cases rest on seven slabs, and no other ligand or sort of surface was tested.", "A search with twice the effort and another seed led DFT to a form of one of the changed surfaces over 0.1 eV lower in 11 of 46 repeated cases (by up to 1.33 eV). Those repeats were made without any deeper search. On halides, slabs with 1.5 to 2.1 times the atoms changed 12 cases' energies by 0.076 eV on average (2.1% of their mean size), and by at most 0.22. VASP, on the same structures and where it found the same total moments, changed 26 cases' energies by 0.035 eV on average (1.3% of their mean size), and by at most 0.18. A finer k-mesh changed 24 cases' energies by 0.007 eV on average (0.2% of their mean size), and by at most 0.08.", "With two or more ligands on the atom, one search alone can miss a far lower form. ", "Molecules and crystals passed our check of the changes between like cases, against measured or tabulated enthalpies, which include the vibrations that these energies lack. r²SCAN+rVV10's mean errors, with their shares of the enthalpies' mean size, were 0.17 eV (5%) for 19 sublimations of halides, 0.10 eV (9%) for 13 gaseous dimers and adducts, 0.31 eV (33%) for 9 gas reactions that each exchange two to four F for Cl (half of it from InF₃ alone) and 0.33 eV (35%) for 4 reactions that form gaseous acetylacetonates. In the first two groups its values mostly lie above the enthalpies. On r²SCAN+rVV10's structures the four shares were 4, 8, 50 and 52% in HSE06-D3(BJ); 11, 10, 39 and 46% in rev-vdW-DF2; 43, 42, 41 and 53% in RPBE; 4, 5, 35 and 24% in ωB97M-V.", "Energies are electronic ones, extrapolated to no smearing, with no zero-point, thermal or entropy terms and no spin–orbit coupling. They hold for this slab and coverage, and the slab's size wasn't varied for this case.", "These are differences between minima. No barrier was calculated, nor any decomposition of the ligands, and each gas is the one written molecule, though some would condense or form larger ones."], "values": [{"quantity": "energy to take up the last ligand from its acid", "definition": "[the surface with 2 NMe₂ on its Y atom and 2 F fewer] + HNMe₂ → [the surface with 3 NMe₂ on its Y atom and 3 F fewer] + HF", "eV": {"r²SCAN+rVV10": 3.4, "HSE06-D3(BJ)": 3.31, "rev-vdW-DF2": 3.29, "RPBE": 3.83, "ωB97M-V": 3.45}, "agreement": "The 4 methods with dispersion agree on the sign, and span 0.16 eV, or 5% of r²SCAN+rVV10's value. RPBE, without dispersion, has the same sign as r²SCAN+rVV10."}, {"quantity": "energy for the atom to leave with its ligands", "definition": "[the surface with 3 NMe₂ on its Y atom and 3 F fewer] → [the surface without its Y atom and 3 F] + Y(NMe₂)₃", "eV": {"r²SCAN+rVV10": 4.57, "HSE06-D3(BJ)": 4.04, "rev-vdW-DF2": 3.61, "RPBE": -0.01, "ωB97M-V": 4.71}, "agreement": "The 4 methods with dispersion agree on the sign, and span 1.10 eV, or 24% of r²SCAN+rVV10's value."}, {"quantity": "energy for the atom to leave as its plain halide", "definition": "[the starting surface] → [the surface without its Y atom and 3 F] + YF₃", "eV": {"r²SCAN+rVV10": 6.57, "HSE06-D3(BJ)": 5.97, "rev-vdW-DF2": 5.6, "RPBE": 3.51, "ωB97M-V": 6.66}, "agreement": "The 4 methods with dispersion agree on the sign, and span 1.06 eV, or 16% of r²SCAN+rVV10's value. RPBE, without dispersion, has the same sign as r²SCAN+rVV10."}, {"quantity": "energy of the whole removal from this site", "definition": "[the starting surface] + 3 HNMe₂ → [the surface without its Y atom and 3 F] + Y(NMe₂)₃ + 3 HF", "eV": {"r²SCAN+rVV10": 10.93, "HSE06-D3(BJ)": 10.16, "rev-vdW-DF2": 9.84, "RPBE": 8.09, "ωB97M-V": 11.08}, "agreement": "The 4 methods with dispersion agree on the sign, and span 1.24 eV, or 11% of r²SCAN+rVV10's value. RPBE, without dispersion, has the same sign as r²SCAN+rVV10."}, {"quantity": "energy of the whole removal from the bulk crystal", "definition": "[one Y atom's share of the bulk crystal] + 3 HNMe₂ → Y(NMe₂)₃ + 3 HF", "eV": {"r²SCAN+rVV10": 9.18, "HSE06-D3(BJ)": 8.69, "rev-vdW-DF2": 8.36, "RPBE": 7.2, "ωB97M-V": 9.25}, "agreement": "The 4 methods with dispersion agree on the sign, and span 0.89 eV, or 10% of r²SCAN+rVV10's value. RPBE, without dispersion, has the same sign as r²SCAN+rVV10."}, {"quantity": "energy to take up the last ligand from another reagent", "definition": "[the surface with 2 NMe₂ on its Y atom and 2 F fewer] + Ga(NMe₂)₃ → [the surface with 3 NMe₂ on its Y atom and 3 F fewer] + GaF(NMe₂)₂", "eV": {"r²SCAN+rVV10": 2.66, "HSE06-D3(BJ)": 2.63, "rev-vdW-DF2": 2.6, "RPBE": 2.92, "ωB97M-V": 2.75}, "agreement": "The 4 methods with dispersion agree on the sign, and span 0.15 eV, or 6% of r²SCAN+rVV10's value. RPBE, without dispersion, has the same sign as r²SCAN+rVV10."}, {"quantity": "energy of the whole removal from this site by that reagent", "definition": "[the starting surface] + 3 Ga(NMe₂)₃ → [the surface without its Y atom and 3 F] + Y(NMe₂)₃ + 3 GaF(NMe₂)₂", "eV": {"r²SCAN+rVV10": 8.72, "HSE06-D3(BJ)": 8.11, "rev-vdW-DF2": 7.76, "RPBE": 5.36, "ωB97M-V": 8.99}, "agreement": "The 4 methods with dispersion agree on the sign, and span 1.23 eV, or 14% of r²SCAN+rVV10's value. RPBE, without dispersion, has the same sign as r²SCAN+rVV10."}], "notes": ["In the search for the surface with 2 NMe₂ on its Y atom and 2 F fewer, the learned potential met a form 0.12 eV below its own lowest, in which a ligand was no longer bonded to the reacting atom, and which DFT didn't calculate. That form was passed over, so the state may be metastable.", "In the search for the surface with 3 NMe₂ on its Y atom and 3 F fewer, the learned potential met a form 1.88 eV below its own lowest, in which a ligand was no longer bonded to the reacting atom, and which DFT didn't calculate. That form was passed over, so the state may be metastable."], "states": {"about": "All of these are r²SCAN+rVV10's, unless a key names another method. An atom's number is its place in the cell, and a bonded neighbour is any atom within about 1.3 times the sum of the covalent radii. A slab's gap and edges are those of the whole thin slab at its k-points, surface states and underside included, so they aren't the material's own. Where a molecule has no bound empty level, its LUMO is a state of its box. The dipole is the whole cell's, and is positive where its positive end is on top. Numbers differ from state to state. Positions are those of the reacting atom, its ligands and their bonded neighbours, or of the atoms around a vacancy, with the vacuum along +z.", "each": [{"state": "the starting surface", "formula": "Y₃₆F₁₀₈", "bonded_neighbours_Å": {"Y27": "8 F at 2.22 to 2.46"}, "bonds_that_tie_it_to_the_surface_Å": {"Y27": [2.22, 2.22, 2.26, 2.27, 2.28, 2.32, 2.39, 2.46]}, "bader_charges_e": {"Y27": 2.43}, "gap_eV": {"r²SCAN+rVV10": 7.86, "HSE06-D3(BJ)": 9.2}, "band_edges_from_the_vacuum_eV": {"r²SCAN+rVV10": {"highest_filled": -9.48, "lowest_empty": -1.62}, "HSE06-D3(BJ)": {"highest_filled": -10.58, "lowest_empty": -1.39}}, "dipole_e_Å": 0.01, "positions_Å": "Y27 10.50 5.57 14.11; F57 12.57 6.51 14.15; F61 10.30 7.43 12.80; F67 8.23 6.51 14.16; F95 11.31 3.32 14.16; F101 11.38 5.33 11.98; F102 9.23 4.24 12.80; F124 10.25 7.39 15.37; F128 9.29 4.20 15.37"}, {"state": "the surface with 2 NMe₂ on its Y atom and 2 F fewer", "formula": "Y₃₆C₄H₁₂N₂F₁₀₆", "bonded_neighbours_Å": {"Y27": "F102 2.27, F61 2.29, F57 2.31, F67 2.38, F101 2.42, F95 2.45, N143 2.40, N152 2.44, H151 2.46, C145 2.87"}, "bonds_that_tie_it_to_the_surface_Å": {"Y27": [2.27, 2.29, 2.31, 2.38, 2.42, 2.45]}, "ligands'_bonds_to_metal_atoms_Å": ["NMe₂: N143–Y27 2.40, N143–Y28 2.41", "NMe₂: N152–Y11 2.40, N152–Y27 2.44, C154–Y11 2.82"], "rise_from_its_starting_place_Å": 0.09, "bader_charges_e": {"Y27": 2.32, "N143": -1.26, "N152": -1.25, "sum over the ligands": -1.31}, "gap_eV": {"r²SCAN+rVV10": 4.32, "HSE06-D3(BJ)": 5.18}, "dipole_e_Å": 0.45}, {"state": "the surface with 3 NMe₂ on its Y atom and 3 F fewer", "formula": "Y₃₆C₆H₁₈N₃F₁₀₅", "other_starts_relaxed_by_dft_lie_higher_by_eV": [0.0, 0.55, 0.6], "bonded_neighbours_Å": {"Y27": "N160 2.28, N142 2.43, N151 2.47, F57 2.46, F102 2.48, F61 2.49, F95 2.51, F67 2.52, F101 2.87"}, "bonds_that_tie_it_to_the_surface_Å": {"Y27": [2.46, 2.48, 2.49, 2.51, 2.52, 2.87]}, "ligands'_bonds_to_metal_atoms_Å": ["NMe₂: N142–Y11 2.35, N142–Y27 2.43", "NMe₂: N151–Y27 2.47, N151–Y28 2.40", "NMe₂: N160–Y27 2.28"], "rise_from_its_starting_place_Å": 0.55, "bader_charges_e": {"Y27": 2.29, "N142": -1.25, "N151": -1.25, "N160": -1.19, "sum over the ligands": -2.01}, "gap_eV": {"r²SCAN+rVV10": 3.06, "HSE06-D3(BJ)": 3.99}, "band_edges_from_the_vacuum_eV": {"r²SCAN+rVV10": {"highest_filled": -4.54, "lowest_empty": -1.48}, "HSE06-D3(BJ)": {"highest_filled": -5.12, "lowest_empty": -1.14}}, "dipole_e_Å": 0.38, "positions_Å": "Y11 9.06 8.76 14.10; Y25 13.29 2.22 14.04; Y27 10.53 5.55 14.67; Y28 9.00 2.36 14.16; Y31 6.16 5.57 14.10; Y35 14.89 5.66 13.99; F57 12.70 6.51 14.03; F61 10.38 7.37 12.98; F67 8.24 6.51 14.24; F95 11.29 3.19 14.29; F101 11.38 5.27 11.94; F102 9.25 4.24 12.99; N142 10.12 7.63 15.87; C143 11.32 8.20 16.49; C144 9.00 7.83 16.80; H145 11.37 7.96 17.56; H146 11.36 9.29 16.42; H147 12.23 7.73 16.09; H148 8.96 8.87 17.16; H149 9.07 7.19 17.69; H150 8.04 7.60 16.33; N151 9.11 3.97 15.93; C152 9.74 3.16 16.98; C153 7.88 4.48 16.54; H154 10.73 2.83 16.68; H155 9.15 2.27 17.23; H156 9.85 3.73 17.91; H157 7.52 5.39 16.04; H158 8.06 4.83 17.57; H159 7.06 3.75 16.59; N160 11.97 5.16 16.40; C161 11.85 5.37 17.82; C162 13.17 4.49 16.13; H163 10.87 5.81 18.05; H164 12.62 6.06 18.21; H165 11.94 4.44 18.40; H166 13.27 3.46 16.57; H167 14.11 5.00 16.47; H168 13.24 4.37 15.04"}, {"state": "HNMe₂", "formula": "C₂H₇N", "bonded_neighbours_Å": {"H1": "N2 1.01"}, "bader_charges_e": {"H1": 0.34, "N2": -1.03}}, {"state": "HF", "formula": "HF", "bonded_neighbours_Å": {"H1": "F2 0.92"}, "bader_charges_e": {"H1": 0.72, "F2": -0.72}}, {"state": "the surface without its Y atom and 3 F", "formula": "Y₃₅F₁₀₅", "other_starts_relaxed_by_dft_lie_higher_by_eV": [0.08, 0.15], "bonded_neighbours_Å": {"F100": "Y27 2.15, Y29 2.22", "F60": "Y11 2.14, Y12 2.28", "F99": "Y12 2.16, Y26 2.18", "F124": "Y11 2.20, Y30 2.24", "F93": "Y25 2.17, Y27 2.21", "Y27": "F100 2.15, F96 2.20, F93 2.21, F103 2.22, F107 2.28, F125 2.28, F102 2.41", "Y11": "F60 2.14, F124 2.20, F70 2.23, F121 2.24, F64 2.25, F66 2.28, F57 2.48", "F56": "Y8 2.17, Y34 2.24"}, "gap_eV": {"r²SCAN+rVV10": 7.24, "HSE06-D3(BJ)": 8.47}, "dipole_e_Å": 0.33, "positions_Å": "Y11 9.01 8.77 13.99; Y27 9.16 2.35 14.03; F56 13.67 7.05 15.16; F60 10.40 7.58 12.88; F93 11.24 2.96 14.44; F99 11.41 5.34 11.85; F100 9.31 4.11 12.81; F124 8.19 6.81 14.54"}, {"state": "Y(NMe₂)₃", "formula": "YC₆H₁₈N₃", "other_starts_relaxed_by_dft_lie_higher_by_eV": [0.0], "bonded_neighbours_Å": {"Y1": "N20 2.16, N2 2.16, N11 2.16, C4 2.97, C13 2.97, C21 2.97"}, "bader_charges_e": {"Y1": 2.05, "N2": -1.28, "N11": -1.28, "N20": -1.28}, "homo_lumo_gap_eV": {"r²SCAN+rVV10": 2.88, "HSE06-D3(BJ)": 3.5}, "positions_Å": "Y1 10.33 8.01 10.04; N2 11.02 9.04 8.27; C3 12.20 9.67 7.76; C4 9.93 9.14 7.33; H5 12.04 10.74 7.53; H6 12.55 9.21 6.82; H7 13.02 9.62 8.48; H8 10.16 8.67 6.36; H9 9.65 10.19 7.11; H10 9.02 8.65 7.71; N11 8.21 7.90 10.43; C12 6.96 8.36 9.88; C13 7.99 7.15 11.65; H14 6.41 9.00 10.59; H15 6.29 7.52 9.63; H16 7.13 8.94 8.97; H17 7.36 6.26 11.50; H18 7.51 7.75 12.44; H19 8.94 6.79 12.07; N20 11.72 7.66 11.65; C21 13.07 7.77 11.16; C22 11.72 7.37 13.07; H23 13.66 6.85 11.31; H24 13.64 8.59 11.64; H25 13.08 7.97 10.07; H26 12.24 8.16 13.65; H27 12.22 6.42 13.30; H28 10.70 7.31 13.45"}, {"state": "YF₃", "formula": "YF₃", "bonded_neighbours_Å": {"Y1": "F2 1.99, F4 1.99, F3 1.99"}, "bader_charges_e": {"Y1": 2.32, "F4": -0.77}}, {"state": "Ga(NMe₂)₃", "formula": "GaC₆H₁₈N₃", "bonded_neighbours_Å": {"Ga1": "N11 1.81, N20 1.81, N2 1.81"}, "bader_charges_e": {"Ga1": 1.65, "N20": -1.27}}, {"state": "GaF(NMe₂)₂", "formula": "GaC₄H₁₂N₂F", "bonded_neighbours_Å": {"Ga1": "F2 1.76, N3 1.79, N12 1.79"}, "bader_charges_e": {"Ga1": 1.75, "F2": -0.75, "N12": -1.28}}]}, "run_times": ["r²SCAN+rVV10 relaxation in our DFT code, with the learned potential PET-MAD choosing the steps, 12 runs (140 to 168 atoms): 48 to 157 s each on 16 vCPUs (AMD EPYC).", "r²SCAN+rVV10 single point in our DFT code, with a search for lower electronic states, 12 runs (140 to 168 atoms): 97 to 186 s each on 16 vCPUs (AMD EPYC).", "search for low forms with the learned potential PET-MAD and D3(BJ), 9 runs (140 to 168 atoms): 2,117 to 5,485 s each on 16 vCPUs (AMD EPYC).", "search for low forms with the learned potential PET-MAD and D3(BJ) (144 atoms): 2,673 s on 32 vCPUs (AMD EPYC).", "rev-vdW-DF2 single point in our DFT code, with a search for lower electronic states, 5 runs (140 to 168 atoms): 47 to 87 s each on 16 vCPUs (AMD EPYC).", "RPBE single point in our DFT code, with a search for lower electronic states, 5 runs (140 to 168 atoms): 35 to 54 s each on 16 vCPUs (AMD EPYC).", "HSE06-D3(BJ) single point in our DFT code, with a search for lower electronic states, 4 runs (140 to 168 atoms): 19 to 25 s each on one H200.", "ωB97M-V single point in our DFT code, with a search for lower electronic states, 4 runs (140 to 168 atoms): 54 to 61 s each on one H200.", "search for a molecule's low forms with the learned potential OrbMol-v2, 6 runs (2 to 28 atoms): 13 to 179 s each on 8 vCPUs (AMD EPYC, Intel Xeon).", "r²SCAN+rVV10 relaxation of a molecule in our DFT code, with the learned potential OrbMol-v2 choosing the steps, 7 runs (2 to 28 atoms): 12 to 51 s each on 16 vCPUs (AMD EPYC).", "r²SCAN+rVV10 single point of a molecule in our DFT code, with a search for lower electronic states, 3 runs (2 to 10 atoms): 32 to 41 s each on 8 vCPUs (AMD EPYC).", "rev-vdW-DF2 single point of a molecule in our DFT code, with a search for lower electronic states, 3 runs (2 to 10 atoms): 18 to 26 s each on 8 vCPUs (AMD EPYC).", "RPBE single point of a molecule in our DFT code, with a search for lower electronic states, 3 runs (2 to 10 atoms): 9 to 13 s each on 8 vCPUs (AMD EPYC).", "HSE06-D3(BJ) single point of a molecule in our DFT code, with a search for lower electronic states, 3 runs (2 to 10 atoms): 19 to 29 s each on 8 vCPUs (AMD EPYC).", "ωB97M-V single point of a molecule in our DFT code, with a search for lower electronic states, 3 runs (2 to 10 atoms): 66 to 103 s each on 8 vCPUs (AMD EPYC).", "HSE06-D3(BJ) single point in our DFT code, with a search for lower electronic states (140 atoms): 21 s on one H100.", "ωB97M-V single point in our DFT code, with a search for lower electronic states (140 atoms): 56 s on one H100.", "r²SCAN+rVV10 single point of a molecule in our DFT code, with a search for lower electronic states, 4 runs (20 to 28 atoms): 36 to 58 s each on 16 vCPUs (AMD EPYC).", "rev-vdW-DF2 single point of a molecule in our DFT code, with a search for lower electronic states, 3 runs (20 to 28 atoms): 24 to 25 s each on 16 vCPUs (AMD EPYC).", "RPBE single point of a molecule in our DFT code, with a search for lower electronic states, 3 runs (20 to 28 atoms): 15 to 17 s each on 16 vCPUs (AMD EPYC).", "HSE06-D3(BJ) single point of a molecule in our DFT code, with a search for lower electronic states, 3 runs (20 to 28 atoms): 13 to 15 s each on one H200.", "ωB97M-V single point of a molecule in our DFT code, with a search for lower electronic states, 3 runs (20 to 28 atoms): 17 to 29 s each on one H200.", "r²SCAN+rVV10 single point of the bulk crystal in our DFT code, with a search for lower electronic states (16 atoms): 11 s on 16 vCPUs (AMD EPYC).", "rev-vdW-DF2 single point of the bulk crystal in our DFT code, with a search for lower electronic states (16 atoms): 7 s on 16 vCPUs (AMD EPYC).", "RPBE single point of the bulk crystal in our DFT code, with a search for lower electronic states (16 atoms): 6 s on 16 vCPUs (AMD EPYC).", "HSE06-D3(BJ) single point of the bulk crystal in our DFT code, with a search for lower electronic states (16 atoms): 19 s on one H100.", "ωB97M-V single point of the bulk crystal in our DFT code, with a search for lower electronic states (16 atoms): 21 s on one H100."]}